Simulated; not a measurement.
{"formula": "NaCdInCl6", "space_group": "P-31c", "property": "refractive index and optical absorption", "method": {"name": "r²SCAN+rVV10 by independent particles, moved to HSE06's gap, without excitons, local fields, phonons or spin–orbit coupling", "program": "dft", "known_error": "In our tests on 54 crystals with direct gaps over 1.2 eV, it missed the refractive index measured below the gap by 3% on average, while Abbe numbers were about a quarter too high, and absorption near the edge was often only half the measured."}, "notes": ["The onsets rest on HSE06's gap, which is too narrow in such halides, and leave out excitons, which lower a real edge and so take back part of that error. In our tests on five, that gap lay from 1.5 eV under the measured edge of absorption to 0.3 above it.", "The remaining notes are on the crystal's structure and ground state.", "The gap of a halide in r²SCAN+rVV10 is typically 25 to 35% too narrow, by our tests."], "structure": {"cell": {"a": 6.572, "c": 12.047}, "sites": [["Na", "2b", 0, 0, 0], ["Cd", "2c", "1/3", "2/3", 0.25], ["In", "2d", "2/3", "1/3", 0.25], ["Cl", "12i", 0.0113, 0.359, 0.6296]], "relaxed_in": "r²SCAN+rVV10", "starting_structure": "a calculated one from the Alexandria database"}, "values": {"refractive_index_at_long_wavelengths": 1.78, "electronic_permittivity": 3.16, "refractive_index_at_589_nm": 1.81, "refractive_index_at_589_nm_by_polarisation": {"across c": 1.81, "along c": 1.79}, "birefringence_at_long_wavelengths": 0.017, "birefringence_at_589_nm": 0.018, "abbe_number": 37, "onset_of_direct_absorption_at_1_per_μm_eV": 5.01, "onset_above_band_gap_eV": 0.1, "onset_of_direct_absorption_at_10_per_μm_eV": 5.49, "direct_absorption_at_589_nm_per_μm": 0, "efficiency_of_an_ideal_solar_cell_0.5_μm_thick_by_direct_absorption_percent": 0.0}, "ground_state": {"method": "r²SCAN+rVV10", "program": "dft", "energy_above_hull_meV_per_atom": 0, "magnetic_order": "none"}, "notes_on_the_results": {"notes": ["Every transition is moved up by 0.80 eV, which makes the least direct gap 4.94 eV, as in HSE06. The band gap in HSE06 is 4.91 eV, and without phonons nothing is absorbed between the two.", "The transition across r²SCAN+rVV10's least direct gap, at Γ, is allowed: its Kane energy 2|p|²/m is 1.73 eV, as a mean over polarisations (0.50 across c and 4.2 along c). That is summed over the 3 transitions within about 0.03 eV of the lowest.", "Some polarisation reaches 1 per μm at 4.97 eV, and at 5.06 eV all of them do, a spread of 0.09 eV. By axis, it is first reached at 5.06 eV across c and 4.97 eV along c.", "Up to 12 eV, the mean ε₂, smoothed by 0.1 eV, has peaks of 1.0 at 6.1 eV, 1.9 at 7.1 eV, 4.2 at 7.9 eV and 5.5 at 9.2 eV."]}, "run_times": {"this_property": ["HSE06 single point with band energies (18 atoms, 18 k-points, bands at 3 k-points): 53 s on 16 vCPUs (Intel Xeon).", "r²SCAN+rVV10 single point with independent-particle optics (18 atoms, 48 k-points, 166 bands, k·p interpolation between the k-points): 1.7 min on 4 vCPUs (Intel Xeon).", "r²SCAN+rVV10 single point with independent-particle optics (18 atoms, 48 k-points, 1 k-point for the optics, 42 empty bands): 45 s on 4 vCPUs (Intel Xeon).", "Together these used 24 vCPU-minutes."]}}